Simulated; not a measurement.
{"formula": "Tl2Mn2NpSe4", "space_group": "C2/m", "property": "band gap", "method": {"name": "HSE06, without phonons or spin–orbit coupling", "program": "dft", "known_error": "In our tests HSE06 left no gap in two magnets that are measured to have one of about 1 eV or more."}, "notes": ["The calculation keeps the crystal's symmetry, so it could miss a gap that needs orbitals or charges to order, or atoms to pair.", "The remaining notes are on the crystal's structure and ground state.", "A partly filled 5f shell has several states in r²SCAN, and a calculation can end in one that is up to 0.1 eV per atom above the lowest, with another gap and another ranking of the magnetic orders. In our tests, r²SCAN's volumes for metals with moments on uranium, plutonium or americium ran from 6% too small to 15% too large.", "The ground state's moments on neptunium are the spins alone, without the orbital moments that spin–orbit coupling brings. The real moments on neptunium, and their order, may be quite different, and in many such metals they vanish.", "DFT can miss strong correlation in the 5f bands of neptunium, so the real states at the Fermi level may be quite different.", "r²SCAN+rVV10 can give a metal moments that are too large, or that the real one lacks, and can choose the wrong order."], "structure": {"cell": {"a": 15.311, "b": 4.072, "c": 7.935, "beta": 107.5}, "sites": [["Tl", "4i", 0.129, 0, 0.5521], ["Mn", "4i", 0.3237, 0, 0.0238], ["Np", "2a", 0, 0, 0], ["Se", "4i", 0.202, 0, 0.1767], ["Se", "4i", 0.4783, 0, 0.2484]], "relaxed_in": "r²SCAN+rVV10", "starting_structure": "a calculated one from the Alexandria database"}, "values": {"band_gap_eV": 0.0}, "ground_state": {"method": "r²SCAN+rVV10", "program": "dft", "energy_above_hull_meV_per_atom": 69, "band_gap_eV": 0.0, "band_gap_with_spin_orbit_eV": 0.0, "magnetic_order": "antiferromagnetic"}, "run_times": {"this_property": ["HSE06 single point with band energies, 2 runs (18 atoms, 40 k-points, bands at 7 k-points, spin-polarised): 28 to 46 min each on 32 vCPUs (Intel Xeon).", "PBEsol+U single point, 3 runs (18 atoms, 6 k-points, spin-polarised): 20 s to 7.4 min each on 4 vCPUs (Intel Xeon), summing to 8.1 min.", "PBEsol+U search for the lowest filling of the orbitals (18 atoms, 6 k-points, spin-polarised, light settings): 67 s on 4 vCPUs (Intel Xeon).", "Together these used 40 vCPU-hours."]}}